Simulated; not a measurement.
{"step": "MoOF4* → MoF4* + O*", "covered_by": "CO*, 12 in the cell, or 10.7 a nm²", "face": "Mo(110)", "about": "Part of a network of reactions for the thermal atomic layer deposition of Mo on itself. The slab was cut from the crystal at rev-vdW-DF2's lattice (a = 3.149 Å), and is 6.7 Å thick, with its lowest 50% of atoms held. In rev-vdW-DF2's tests of this slab with Cl, CO and an adatom, a finer k-mesh than the energies' moved an energy of adsorption by up to 0.03 eV (1.5%), a wider cell (where the site was the same) by 0.02 eV (0.8%), and more held layers by 0.02 eV (0.9%), where the percentages are of those energies' mean size. ", "method": "Plane-wave PAW DFT in our DFT code. rev-vdW-DF2 made the structures and vibrations, from starts that learned potentials proposed, and r²SCAN+rVV10, optB88-vdW and RPBE are single points on those structures. optB88-vdW is close kin to rev-vdW-DF2, so their agreement shows little. RPBE has no dispersion, so it binds large fragments too weakly, to the slab and to each other. A star marks what is adsorbed. Energies are electronic, with no zero-point energy unless they say so. PET-MAD ran with D3 dispersion. The slab is Mo64, with its lowest 32 atoms held, in a cell of 1.12 nm² by 25 Å, with a dipole correction. Its k-mesh is 2×2 shifted for structures and 3×3 for energies, which are extrapolated from a Gaussian smearing of 0.2 eV. Each energy had a search for lower electronic states. rev-vdW-DF2's also tested for a magnet, and the other methods have spin only where it found one. In a bond or a structure the slab's atoms are marked (s) and the layer's (l), and z is from the slab's highest atom under the layer alone. Atoms count as bonded within 1.22 times the sum of their covalent radii plus 0.1 Å, and hollows of different stacking aren't told apart. Wavenumbers are with the slab held still, so by the reduced mass the stretch of a bond to one of its atoms is too low, by up to about half where that atom is much the lighter. The layer is held still too, so the stretch of a heavy atom's bond to one of its light atoms can be several times too low. The layer's copies are spectators, and whatever the equation names is added to them. Every structure has that same count, which stay whole on the slab but are arranged anew, and its energy is taken against the layer alone, as its own search arranged it, which needn't be the lowest way. What is added can squeeze the spectators into the rest of a small cell, which can cost more than on a wide face at this coverage. Only a metal atom that is added, bare or in a complex, may bond to spectators, and not if one of its ligands is their like. Any other bond to one counts as another species, and so as another step. Whether such a layer would form, or last at a process's temperature, isn't tested here. Each reactant and product is at its lowest found, in a cell of its own with the whole layer. But MoOF4* was sought by landing the free molecule, so a lower form may lie behind a barrier. A path may pass through such a form, and the values still count from the given one.", "the_layer_alone_in_rev-vdW-DF2": {"copies_by_their_bonds": {"C to 1 Mo": 8, "C to 3 Mo": 4}}, "search": "The learned potential PET-MAD began 18 scans and 40 guesses with the bonds half made, tried tops in 96 further arrangements of the spectators, and refined the lowest. Another search began from a low pose of MoOF4* that DFT had relaxed, and DFT also tried pulling that apart. DFT tried only the lowest few paths, and a lower one may exist. Moves between sites, of the spectators too, are taken to be faster than the step.", "known_errors": ["Against 15 barriers of small molecules on Ru, Rh, Ir and NiAl, derived from measurements (three are those of functionals that match molecular beams, one of them RPBE), the mean absolute error was 0.41 eV (46% of the mean size) in rev-vdW-DF2, 0.50 (55%) in r²SCAN+rVV10, 0.35 (39%) in optB88-vdW and 0.16 (18%) in RPBE. On average rev-vdW-DF2 put the 7 from the gas 0.56 eV (77%) too low, the 5 splittings on the surface 0.29 eV (31%) too low and the 3 recombinations 0.28 eV (22%) too high. In rev-vdW-DF2, 29 differences between them of over 0.2 eV (0.87 on average) were 58% off, and 86% had the right sign. So rev-vdW-DF2 missed our pass mark (0.2 eV and 25%, with differences under 50% off and 85% right in sign). RPBE met it. Trends between faces are barely tested. No measured case had a halogen, a precursor or a large ligand, or was on Mo or a silicide.", "In all 26 whole reactions that were checked against tabulated enthalpies (of metal halides, carbonyls and RuO₄), all four methods put the way from the gaseous precursor to the film too far uphill, by a mean 1.6 to 1.9 eV a molecule (47% to 57% of the mean size). Their spread doesn't show this error, and how it's shared among the steps is unknown.", "That check is of clean faces. Among spectators only two values were checked, water's binding among O on Ru and CO's barrier to burning among O on Rh (with 0.44 of a layer, against the measured 0.5), and the mean absolute error was 0.18 eV (20% of the mean size) in rev-vdW-DF2, 0.33 (37%) in r²SCAN+rVV10, 0.18 (21%) in optB88-vdW and 0.27 (30%) in RPBE. These are too few for a pass.", "A lower arrangement may exist. A fragment that is no step's reactant has seldom had such a start.", "Of 161 random states and tops on covered faces, a search twice as long from another seed found one lower by over 0.1 eV for 29 (18%), by 1.12 eV at most, and only a higher one for 25. It found one for 1 of the 2 that had none.", "In 14 random cases with no spin in the narrower cells, VASP's r²SCAN+rVV10 gave the saddles' heights over their two ends within 0.008 eV of this program's on average (1.0% of their mean size), and 0.04 eV at worst."], "outcome": "The top is a saddle that was converged on DFT's forces, with a negative curvature along its mode. DFT relaxations from its two sides gave the structures before and after it. Those could stop at 0.05 eV/Å, so either may be a shelf and no true minimum.", "top_above_the_reactants_eV": {"covered": {"rev-vdW-DF2": 0.64, "r²SCAN+rVV10": 0.62, "optB88-vdW": 0.67, "RPBE": 0.81, "range": "0.19 eV, 28% of their mean size (0.05 eV without RPBE)"}, "clean": {"rev-vdW-DF2": 0.13, "r²SCAN+rVV10": 0.12, "optB88-vdW": 0.12, "RPBE": 0.1}}, "top_above_the_free_molecule_eV": {"covered": {"rev-vdW-DF2": -0.28, "r²SCAN+rVV10": -0.8, "optB88-vdW": -0.38, "RPBE": 1.85, "range": "2.65 eV, 320% of their mean size (0.52 eV without RPBE)", "signs": "differ, but only by RPBE's"}, "clean": {"rev-vdW-DF2": -3.48, "r²SCAN+rVV10": -4.07, "optB88-vdW": -3.59, "RPBE": -1.91}}, "rise_of_the_top_from_the_clean_face_eV": {"rev-vdW-DF2": 3.2, "r²SCAN+rVV10": 3.27, "optB88-vdW": 3.21, "RPBE": 3.77, "range": "0.57 eV, 17% of their mean size (0.07 eV without RPBE)", "signs": "agree"}, "rates": {"about": "By transition-state theory, at kT/h over the highest in free energy of the top and the two sides, with no tunnelling, diffusion or count of equivalent paths. Where two fragments meet, a constant is per site, and is to be multiplied by both coverages. The adsorbate's atoms vibrate harmonically on a rigid slab, with imaginary modes and those under 50 cm⁻¹ raised to that, which understates the entropy of what is loosely bound. They leave out the layer's own vibrations and the entropy of its arrangements. The products apart have no energy here, so no rise to them is counted.", "°C": [200, 300, 400], "forward": {"rev-vdW-DF2_zero_point_change_to_the_top_eV": -0.03, "rev-vdW-DF2_prefactor_over_the_top_at_300_°C_per_s": "2.9e+12", "log10_rate_constant_per_s": {"rev-vdW-DF2": [5.9, 7.0, 7.9], "r²SCAN+rVV10": [6.2, 7.3, 8.1], "optB88-vdW": [5.6, 6.8, 7.7], "RPBE": [4.1, 5.6, 6.6], "range": [2.1, 1.7, 1.5], "range_without_RPBE": [0.6, 0.5, 0.4]}}, "from_the_gas": {"about": "Of an ideal gas that is trapped at every collision, and then either leaves or takes this step, on 15 sites a nm². It assumes a free way to where the path begins, which may be a ready hole in the layer, so the real chance may be orders of magnitude lower.", "collisions_per_site_and_s_at_10_Pa": [5900.0, 5400.0, 4900.0], "log10_chance_per_collision_if_the_way_in_is_free": {"rev-vdW-DF2": [-2.8, -3.2, -3.4], "r²SCAN+rVV10": [0.0, 0.0, -0.1], "optB88-vdW": [-1.8, -2.3, -2.6], "RPBE": [-25.5, -21.9, -19.3], "range": [25.5, 21.9, 19.2], "range_without_RPBE": [2.8, 3.2, 3.3]}}}, "in_rev-vdW-DF2": {"apart": {"MoOF4*": "F to 1 Mo; F to 2 Mo; Mo to a spectator's O", "O*": "O to 3 Mo"}, "along_the_path": {"before": {"eV_against_the_top_on_the_structures_mesh": -0.23, "parting_Mo1–O6_Å": 1.93, "bonded": "F to 1 Mo; O to 2 Mo; Mo to a spectator's O"}, "top": {"eV_against_the_top_on_the_structures_mesh": 0.0, "parting_Mo1–O6_Å": 2.53, "bonded": "F to 1 Mo; O to 3 Mo; Mo to a spectator's O"}, "after": {"eV_against_the_top_on_the_structures_mesh": -0.66, "parting_Mo1–O6_Å": 3.68, "bonded": "F to 2 Mo; O to 3 Mo; Mo to a spectator's O (×2)"}}, "at_the_top": {"bonds_to_the_slab_Å": {"F3–Mo(s)": [2.15], "O6–Mo(s)": [2.02, 2.08, 2.29]}, "own_bonds_Å": {"Mo1–F2": 1.83, "Mo1–F3": 2.1, "Mo1–F4": 1.83, "Mo1–F5": 1.85, "Mo1–O6": 2.53}, "bader_charge_e": -0.74, "bader_charges_e": {"Mo1": 2.6, "F2": -0.54, "F3": -0.71, "F4": -0.51, "F5": -0.53, "O6": -1.06}, "work_function_eV": {"the_layer_alone": 6.63, "with_it": 6.59}, "moment_of_the_cell_μB": 0.76, "wavenumbers_cm-1": "25 86 100 128 138 171 189 197 225 255 279 311 346 371 517 661 684 689", "to_the_nearest_spectators_Å": ["Mo1–O(l) 1.88", "F2–O(l) 2.52", "O6–C(l) 2.80"], "structure_Å": "Mo1 0.00 0.00 3.50; F2 -1.56 0.95 3.68; F3 -0.85 -1.29 2.07; F4 -0.14 -1.48 4.57; F5 0.79 0.95 4.87; O6 -0.44 1.23 1.32; Mo(s) -1.01 -1.93 0.02; Mo(s) -1.94 0.67 0.00; Mo(s) 0.76 0.60 -0.17; Mo(s) -0.20 3.15 0.10; O(l) 1.58 -0.35 2.54; O(l) -3.62 -0.27 2.88; C(l) -0.88 3.94 1.86"}}, "notes": ["MoOF4* is bound differently on the clean face (Mo to 4 Mo; F to 1 Mo (×3); O to 3 Mo), so the two faces' values are of unlike states.", "The two faces' tops are bound in unlike ways, so their difference includes a change of path.", "In RPBE the reactant lies above the free molecule at this structure, so barriers and rates from that state mean little there."], "doubts": ["The barrier to getting through the layer from the gas has no estimate here, and may be what limits this step.", "Some of these results are doubtful; see the notes after them."], "notes_on_the_results": {"doubts": ["In MoOF4* one Mo–F bond is 2.45 Å, against another's 1.84, so that ligand has nearly left.", "On PET-MAD 55 of 112 starts of MoOF4* on the clean face broke up, so it may split as it lands. Its state is only the lowest that stayed whole.", "On a rigid slab the saddle has no imaginary mode, so its lowest one is left out of the rates."]}, "run_times": ["a search for a fragment's layers with the learned potential PET-MAD (104 atoms): 2,762 s on 16 vCPUs (AMD EPYC).", "anneals by molecular dynamics, and relaxations with a learned potential, and not DFT (88 atoms): 91 s on one shared H100.", "relaxations with a learned potential, and not DFT (88 atoms): 1 s on one shared H100.", "rev-vdW-DF2 relaxation of a slab in our DFT code, 4 runs (88 atoms): 81 to 189 s each on 16 vCPUs (AMD EPYC).", "rev-vdW-DF2 single point on a slab in our DFT code, with a search for lower electronic states, 4 runs (88 to 94 atoms): 43 to 537 s each on 16 vCPUs (AMD EPYC, Intel Xeon).", "a search for a fragment's poses with the learned potential PET-MAD (70 atoms): 1,180 s on 16 vCPUs (AMD EPYC).", "a search for a step's saddles with the learned potential PET-MAD, 3 runs (70 to 94 atoms): 781 to 2,447 s each on 16 vCPUs (AMD EPYC, Intel Xeon).", "a search for a fragment's poses among spectators with the learned potential PET-MAD (94 atoms): 864 s on 16 vCPUs (AMD EPYC).", "rev-vdW-DF2 search for a saddle and its ends in our DFT code, with the learned potential PET-MAD choosing the steps, 3 runs (94 atoms): 4,572 to 27,873 s each on 16 vCPUs (Intel Xeon).", "r²SCAN+rVV10 single point on a slab in our DFT code, with a search for lower electronic states, 2 runs (88 to 94 atoms): 214 to 740 s each on 16 vCPUs (AMD EPYC, Intel Xeon).", "optB88-vdW single point on a slab in our DFT code, with a search for lower electronic states, 2 runs (88 to 94 atoms): 65 to 442 s each on 16 vCPUs (AMD EPYC, Intel Xeon).", "RPBE single point on a slab in our DFT code, with a search for lower electronic states, 2 runs (88 to 94 atoms): 53 to 347 s each on 16 vCPUs (AMD EPYC, Intel Xeon).", "rev-vdW-DF2 force constants of an adsorbate by finite differences in our DFT code (94 atoms): 2,244 s on 16 vCPUs (Intel Xeon)."]}